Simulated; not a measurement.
{"series": "Responses to fields and strains: HfO2 with 2n Al on cation sites and n anion vacancies, in a cell of 32 formula units, as a (111) film at +2% strain", "what_changes": "the number n", "about": "These values are gathered from the members' own records, and the series may have further members that aren't given here. A pair of members is compared in the methods that have both. The methods disagree on it if two put it in opposite orders, each by more than any stated margin, and it's otherwise too close to tell if one is within that margin. Signs are counted likewise. A percentage is null where the mean size is within the margin. Agreement between methods doesn't show that they're right.", "quantities": [{"quantity": "the polar phase's static permittivity normal to the film", "methods_and_checks": ["DFT, for one domain at 0 K, from structures that the learned potential PET-MAD proposed. Each functional has its own relaxations. Against measurements, the static permittivity of stress-free cells in r²SCAN+rVV10 had errors of −31 to +145% (8 values) in HfO2 and its alloys and −11 to +27% (6 values) in ZrO2 and its alloys."], "members": [{"member": "n = 0 (Hf32O64)", "r²SCAN+rVV10": 21.5, "r²SCAN": 22.3, "PBEsol": 22.9, "LDA": 21.6}, {"member": "n = 1 (Hf30Al2O63)", "r²SCAN+rVV10": 24.2}, {"member": "n = 2 (Hf28Al4O62)", "note": "No value in r²SCAN+rVV10. It relaxed to a structure nearer to the tetragonal phase."}]}, {"quantity": "the polar phase's e33, in C/m²", "methods_and_checks": ["DFT, for one domain at 0 K, from structures that the learned potential PET-MAD proposed. Each functional has its own relaxations. Signs are for an axis along the polarisation, as counted from the fluorite structure. This quantity wasn't checked against measurements in HfO2 or ZrO2."], "members": [{"member": "n = 0 (Hf32O64)", "r²SCAN+rVV10": -1.41, "r²SCAN": -1.45, "PBEsol": -1.36, "LDA": -1.36}, {"member": "n = 1 (Hf30Al2O63)", "r²SCAN+rVV10": -1.35}, {"member": "n = 2 (Hf28Al4O62)", "note": "No value in r²SCAN+rVV10. It relaxed to a structure nearer to the tetragonal phase."}]}, {"quantity": "the polar phase's d33 with its plane clamped, in pm/V", "methods_and_checks": ["DFT, for one domain at 0 K, from structures that the learned potential PET-MAD proposed. Each functional has its own relaxations. Signs are for an axis along the polarisation, as counted from the fluorite structure. This quantity wasn't checked against measurements in HfO2 or ZrO2."], "members": [{"member": "n = 0 (Hf32O64)", "r²SCAN+rVV10": -1.06, "r²SCAN": -1.33, "PBEsol": -0.92, "LDA": -0.6}, {"member": "n = 1 (Hf30Al2O63)", "r²SCAN+rVV10": 1.45}, {"member": "n = 2 (Hf28Al4O62)", "note": "No value in r²SCAN+rVV10. It relaxed to a structure nearer to the tetragonal phase."}]}, {"quantity": "the monoclinic phase's static permittivity normal to the film, with its long axis (when stress-free) at about 55° to the film's normal, its twofold axis at about 55° to the film's normal and the normal within its obtuse angle", "methods_and_checks": ["DFT, for one domain at 0 K, from structures that the learned potential PET-MAD proposed. Each functional has its own relaxations. Against measurements, the static permittivity of stress-free cells in r²SCAN+rVV10 had errors of −31 to +145% (8 values) in HfO2 and its alloys and −11 to +27% (6 values) in ZrO2 and its alloys."], "members": [{"member": "n = 0 (Hf32O64)", "r²SCAN+rVV10": 19.2, "r²SCAN": 19.6, "PBEsol": 20.1, "LDA": 19.2}, {"member": "n = 1 (Hf30Al2O63)", "r²SCAN+rVV10": 18.4, "r²SCAN": 18.6, "PBEsol": 19.3, "LDA": 18.5}], "agreement": {"margin": 0.2, "all methods": {"on_each_member's_sign": {"agree": 2, "disagree": 0}, "on_each_pair's_order": {"agree": 1, "disagree": 0}}, "r²SCAN against r²SCAN+rVV10": {"on_each_member's_sign": {"agree": 2, "disagree": 0}, "on_each_pair's_order": {"agree": 1, "disagree": 0}, "mean_difference": 0.3, "mean_absolute_difference_as_percent_of_the_mean_size": 1.6, "mean_absolute_difference_in_changes_between_members_as_percent_of_their_mean_size": 25.0}, "PBEsol against r²SCAN+rVV10": {"on_each_member's_sign": {"agree": 2, "disagree": 0}, "on_each_pair's_order": {"agree": 1, "disagree": 0}, "mean_difference": 0.9, "mean_absolute_difference_as_percent_of_the_mean_size": 4.8, "mean_absolute_difference_in_changes_between_members_as_percent_of_their_mean_size": 0.0}, "LDA against r²SCAN+rVV10": {"on_each_member's_sign": {"agree": 2, "disagree": 0}, "on_each_pair's_order": {"agree": 1, "disagree": 0}, "mean_difference": 0.05, "mean_absolute_difference_as_percent_of_the_mean_size": 0.3, "mean_absolute_difference_in_changes_between_members_as_percent_of_their_mean_size": 12.5}}}, {"quantity": "the tetragonal phase's static permittivity normal to the film, with its fourfold axis at about 55° to the film's normal", "methods_and_checks": ["DFT, for one domain at 0 K, from structures that the learned potential PET-MAD proposed. Each functional has its own relaxations. Against measurements, the static permittivity of stress-free cells in r²SCAN+rVV10 had errors of −31 to +145% (8 values) in HfO2 and its alloys and −11 to +27% (6 values) in ZrO2 and its alloys."], "members": [{"member": "n = 1 (Hf30Al2O63)", "note": "In every method the tetragonal cell has distorted with the cell's own period, and only 34 to 38% of the Hf and Zr that could have eight bonds keep them. That can halve its permittivity.", "r²SCAN+rVV10": 32.1, "r²SCAN": 28.1, "PBEsol": 27.4, "LDA": 26.9}, {"member": "n = 2 (Hf28Al4O62)", "note": "In every method the tetragonal cell has distorted with the cell's own period, and only 33% of the Hf and Zr that could have eight bonds keep them. That can halve its permittivity.", "r²SCAN+rVV10": 23.9, "r²SCAN": 24.3, "PBEsol": 26.1, "LDA": 27.2}], "agreement": {"margin": 0.3, "all methods": {"on_each_member's_sign": {"agree": 2, "disagree": 0}, "on_each_pair's_order": {"agree": 0, "disagree": 0, "too_close_to_tell": 1}}, "r²SCAN against r²SCAN+rVV10": {"on_each_member's_sign": {"agree": 2, "disagree": 0}, "on_each_pair's_order": {"agree": 1, "disagree": 0}, "mean_difference": -1.8, "mean_absolute_difference_as_percent_of_the_mean_size": 7.9, "mean_absolute_difference_in_changes_between_members_as_percent_of_their_mean_size": 53.7}, "PBEsol against r²SCAN+rVV10": {"on_each_member's_sign": {"agree": 2, "disagree": 0}, "on_each_pair's_order": {"agree": 1, "disagree": 0}, "mean_difference": -1.25, "mean_absolute_difference_as_percent_of_the_mean_size": 12.3, "mean_absolute_difference_in_changes_between_members_as_percent_of_their_mean_size": 84.1}, "LDA against r²SCAN+rVV10": {"on_each_member's_sign": {"agree": 2, "disagree": 0}, "on_each_pair's_order": {"agree": 0, "disagree": 0, "too_close_to_tell": 1}, "mean_difference": -0.95, "mean_absolute_difference_as_percent_of_the_mean_size": 15.2, "mean_absolute_difference_in_changes_between_members_as_percent_of_their_mean_size": 103.7}}}]}